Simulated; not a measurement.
{"formula": "C6H18FeHgN4Sb2Se5", "space_group": "P-1", "property": "band gap", "method": {"name": "HSE06, without phonons or spin–orbit coupling, but for the values that name the coupling", "program": "dft", "known_error": "In our tests on 44 magnetic insulators of 3d metals, HSE06 missed the measured gap, mostly an edge of absorption, by 0.7 eV on average, and was usually too wide."}, "notes": ["HSE06 can open a false gap in a magnetic chalcogenide, pnictide or intermetallic compound of V, Cr, Fe, Co or Ni that is really a metal, or make a real gap far too wide: in one of our tests three times the measured one.", "That is with the moments along c, and is only an estimate, since a magnet's band edges may be other states in the two methods.", "Coordinates of k are in the reciprocal axes of the conventional cell.", "The remaining notes are on the crystal's structure and ground state.", "r²SCAN+rVV10 can choose the wrong magnetic order, or give one to a crystal that really has none."], "values": {"band_gap_eV": 2.19, "gap_type": "direct", "valence_top_at": "zone-boundary point k = (0.5, 0, 0)", "conduction_bottom_at": "zone-boundary point k = (0.5, 0, 0)", "least_direct_gap_eV": 2.19, "band_gap_with_spin_orbit_eV": 2.18}, "structure": {"cell": {"a": 7.475, "b": 10.574, "c": 12.613, "alpha": 69.1, "beta": 79.83, "gamma": 88.03}, "sites": [["N", "2i", 0.0069, 0.2652, 0.2767], ["N", "2i", 0.1735, 0.9574, 0.2362], ["N", "2i", 0.2125, 0.2252, 0.0806], ["N", "2i", 0.4811, 0.2258, 0.2086], ["H", "2i", -0.0053, 0.1133, 0.0711], ["H", "2i", 0.0384, 0.9294, 0.265], ["H", "2i", 0.0522, 0.3514, 0.2845], ["H", "2i", 0.0366, 0.3661, -0.0143], ["H", "2i", 0.0928, 0.777, 0.6532], ["H", "2i", 0.1465, 0.7848, 0.8264], ["H", "2i", 0.1577, 0.612, 0.8403], ["H", "2i", 0.1597, 0.903, 0.0901], ["H", "2i", 0.1637, 0.4263, 0.0651], ["H", "2i", 0.1769, 0.143, 0.9538], ["H", "2i", 0.2451, 0.8774, 0.2789], ["H", "2i", 0.3644, 0.9821, 0.088], ["H", "2i", 0.3637, 0.6463, 0.9522], ["H", "2i", 0.3997, 0.3468, 0.9332], ["H", "2i", 0.4319, 0.4184, 0.0996], ["H", "2i", 0.4312, 0.8512, 0.79], ["H", "2i", 0.4724, 0.1847, 0.0085], ["H", "2i", 0.4805, 0.7287, 0.7394], ["Hg", "2i", 0.1599, 0.3333, 0.72], ["Fe", "2i", 0.219, 0.1321, 0.2748], ["Sb", "2i", 0.2985, 0.5732, 0.3777], ["Sb", "2i", 0.4274, 0.1709, 0.5342], ["C", "2i", 0.0671, 0.6975, 0.8312], ["C", "2i", 0.0884, 0.3384, 0.0672], ["C", "2i", 0.143, 0.1189, 0.0473], ["C", "2i", 0.2165, 0.9832, 0.1112], ["C", "2i", 0.3988, 0.2714, 0.0199], ["C", "2i", 0.495, 0.3269, 0.091], ["Se", "2i", 0.127, 0.3421, 0.4966], ["Se", "2i", 0.164, 0.6143, 0.1924], ["Se", "2i", 0.252, 0.0028, 0.4785], ["Se", "2i", 0.3176, 0.0887, 0.7555], ["Se", "2i", 0.4027, 0.5267, 0.6858]], "relaxed_in": "r²SCAN+rVV10", "starting_structure": "a measured one from the Crystallography Open Database"}, "ground_state": {"method": "r²SCAN+rVV10", "program": "dft", "energy_above_hull_meV_per_atom": 80, "band_gap_eV": 1.06, "band_gap_with_spin_orbit_eV": 1.06, "magnetic_order": "antiferromagnetic"}, "notes_on_the_results": {"notes": ["The conduction bands are as low at the zone-boundary point k = (0.5, 0, 0.5), to within 0.01 eV.", "The gap with spin–orbit coupling is HSE06's, less the 0.01 eV that the coupling takes from the gap in r²SCAN+rVV10 on this structure."]}, "run_times": {"this_property": ["HSE06 single point with band energies (74 atoms, 6 k-points, bands at 9 k-points, spin-polarised): 4.5 min on 32 vCPUs (Intel Xeon)."]}}